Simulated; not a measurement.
{"formula": "Na3Ca2PaTe6", "space_group": "C2/m", "property": "refractive index and optical absorption", "method": {"name": "r²SCAN+rVV10 by independent particles, moved to HSE06's gap, without excitons, local fields, phonons or spin–orbit coupling", "program": "dft", "known_error": "In our tests on 54 crystals with direct gaps over 1.2 eV, it missed the refractive index measured below the gap by 3% on average, while Abbe numbers were about a quarter too high, and absorption near the edge was often only half the measured."}, "notes": ["If p, d or f levels of Pa and Te form a band edge, spin–orbit coupling mixes them, which can brighten a weak or forbidden transition, though not one that parity forbids. r²SCAN+rVV10 misplaces the f levels of Pa, so the transitions from or to them are unreliable.", "The onsets share the error of HSE06's gap. In our three tests on gaps that end in an empty f level, HSE06 without spin–orbit coupling lay 0 to 1.1 eV above the measured optical gap.", "Coordinates of k are in the reciprocal axes of the conventional cell.", "The remaining notes are on the crystal's structure and ground state.", "Few compounds of Pa have been made, so a missing competing phase is likelier than usual.", "The gap in r²SCAN+rVV10 is typically 20 to 30% too narrow, by our tests.", "With spin–orbit coupling a gap in r²SCAN+rVV10 is usually too narrow, so it needn't be nearer the real one than the gap without."], "caution": "Some of these results are doubtful; see the notes after them.", "values": {"refractive_index_at_long_wavelengths": 2.48, "electronic_permittivity": 6.17, "refractive_index_at_589_nm": 2.79, "refractive_index_at_589_nm_by_polarisation": {"perpendicular to the ab plane": 2.7, "along b": 2.82, "along a": 2.83}, "birefringence_at_long_wavelengths": 0.08, "birefringence_at_589_nm": 0.13, "abbe_number": null, "onset_of_direct_absorption_at_1_per_μm_eV": 2.43, "onset_above_band_gap_eV": 0.22, "onset_of_direct_absorption_at_10_per_μm_eV": 2.69, "direct_absorption_at_589_nm_per_μm": 0, "efficiency_of_an_ideal_solar_cell_0.5_μm_thick_by_direct_absorption_percent": 12.6}, "structure": {"cell": {"a": 7.726, "b": 13.381, "c": 7.81, "beta": 109.28}, "sites": [["Na", "2a", 0, 0, 0], ["Na", "4g", 0, 0.3297, 0], ["Ca", "4h", 0, 0.1664, 0.5], ["Pa", "2d", 0, 0.5, 0.5], ["Te", "4i", 0.2608, 0, 0.7361], ["Te", "8j", 0.2385, 0.3404, 0.7375]], "relaxed_in": "r²SCAN+rVV10", "starting_structure": "a calculated one from the Alexandria database"}, "ground_state": {"method": "r²SCAN+rVV10", "program": "dft", "energy_above_hull_meV_per_atom": 0, "magnetic_order": "none"}, "notes_on_the_results": {"notes": ["Every transition is moved up by 0.90 eV, which makes the least direct gap 2.33 eV, as in HSE06. The band gap in HSE06 is 2.21 eV, and without phonons nothing is absorbed between the two.", "The transition across r²SCAN+rVV10's least direct gap, at a point near k = (0.23, 0.23, −0.09), is forbidden or nearly so: its Kane energy 2|p|²/m is under 0.01 eV. No transition at that point up to 3.0 eV higher has a mean Kane energy of 1 eV.", "The polarisations' onsets lie close together: their spread, from where one reaches 1 per μm to where all do, is 0.04 eV.", "Up to 9 eV, the mean ε₂, smoothed by 0.1 eV, has peaks of 7.1 at 3.0 eV, 8.7 at 4.3 eV and 9.3 at 6.7 eV.", "The mean index rises by 0.4789 from 656 to 486 nm, for an Abbe number of 3.7, which doesn't count, since the crystal absorbs at or near those wavelengths.", "Sunlight (AM1.5G) offers 10.5 mA/cm² above the band gap of 2.21 eV, of which a film 500 nm thick on a mirror, with no reflection at its front, absorbs 7.2 by direct transitions. With only the radiative loss of a perfect absorber with that gap, a film's efficiency would be 12.6%.", "Spin–orbit coupling, which is left out, narrows the least direct gap by 0.26 eV, and may move the onsets by as much. The absorption at 589 nm could then be much stronger."]}, "run_times": {"this_property": ["HSE06 single point with band energies (12 atoms, 36 k-points, bands at 4 k-points): 2.1 min on 16 vCPUs (AMD EPYC).", "r²SCAN+rVV10 single point with independent-particle optics (12 atoms, 60 k-points, 167 bands, k·p interpolation between the k-points): 4.0 min on 4 vCPUs (Intel Xeon).", "r²SCAN+rVV10 single point with independent-particle optics (12 atoms, 60 k-points, 1 k-point for the optics, 42 empty bands): 1.9 min on 4 vCPUs (Intel Xeon).", "Together these used 58 vCPU-minutes."]}}